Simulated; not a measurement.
{"formula": "Y3Au2Al3", "space_group": "P-62m", "property": "relaxed structure and formation energy", "method": {"name": "r²SCAN", "program": "our DFT code", "known_error": "On alloys and other crystals with few anions or none in our tests, it missed measured formation enthalpies by 0.05 eV per atom and volumes by 1.5% on average. Its competing phases and elements may have used any of our builds. Put on one zero, their energies agreed within 0.13 meV per atom in nine of ten, but about one magnetic run in fifty ended in another state."}, "notes": ["The values with spin–orbit coupling rest on a further run, with no atom moved. All the others leave it out. In our tests on six compounds, our DFT code and VASP differed by 0.01 eV per atom on average in the coupling's effect on the formation energy.", "The hull is built from a list of measured and predicted phases of these elements, in the same method. Most of those were relaxed by a learned potential and then loosely by DFT, which in a few left the potential's cell as it was.", "In our tests the cohesive energies of 22 transition metals missed by 0.4 eV per atom on average, and a compound carries its elements' errors in proportion.", "The states at the Fermi level are averaged over about 0.1 eV.", "The formation energy is relative to hcp Y (ferromagnetic in r²SCAN, unlike the real metal; the moments lower that metal by about 40 meV per Y atom), fcc Au and fcc Al.", "Our list of phases has no other structure of this formula, so none was compared."], "values": {"formation_energy_eV_per_atom": -0.656, "energy_above_hull_meV_per_atom": 132, "cohesive_energy_eV_per_atom": 4.4, "band_gap_eV": 0.0, "states_at_fermi_level_per_eV_per_atom": 0.56, "unenhanced_sommerfeld_coefficient_mJ_per_K2_per_mol_of_atoms": 1.31, "density_g_per_cm3": 6.86, "volume_Å3_per_atom": 22.45, "magnetic_order": "none", "formation_energy_with_spin_orbit_eV_per_atom": -0.678, "band_gap_with_spin_orbit_eV": 0.0, "states_at_fermi_level_with_spin_orbit_per_eV_per_atom": 0.55, "dimensions_of_bonding": 3, "is_polar": false, "nearest_neighbours_Å": {"Au–Al": 2.88, "Y–Au": 2.97}, "neighbours": {"Y": "4 Au at 2.97 Å and 6 Al (4 at 3.19 and 2 at 3.35 Å)", "Au": "3 Al at 2.88 Å and 6 Y at 2.97 Å", "Al": "2 Au at 2.88 Å, 2 Al at 2.90 Å and 6 Y (4 at 3.19 and 2 at 3.35 Å)"}, "shortest_distances_of_other_pairs_Å": {"Y–Y": 3.86, "Au–Au": 3.92}, "lowest_mixture_of_other_formulas": [{"formula": "YAl2", "space_group": "Fd-3m", "share_of_atoms": 0.375, "formation_energy_eV_per_atom": -0.581, "structure_is_from": "the Materials Project"}, {"formula": "YAuAl", "space_group": "Pnma", "share_of_atoms": 0.375, "formation_energy_eV_per_atom": -0.885, "structure_is_from": "the Materials Project"}, {"formula": "YAu", "space_group": "Cmcm", "share_of_atoms": 0.25, "formation_energy_eV_per_atom": -0.957, "structure_is_from": "the Materials Project"}], "energy_above_that_mixture_meV_per_atom": 132}, "structure": {"cell": {"a": 7.278, "c": 3.915}, "sites": [["Y", "3f", 0.3971, 0, 0], ["Au", "2d", "1/3", "2/3", 0.5], ["Al", "3g", 0.77, 0, 0.5]], "relaxed_in": "r²SCAN", "before_relaxation": {"source": "a guess, made by putting other elements into a known structure and scaling its cell", "space_group": "P-62m", "cell": {"a": 7.58, "c": 3.616}, "sites": [["Y", "3f", 0.4097, 0, 0], ["Au", "2d", "1/3", "2/3", 0.5], ["Al", "3g", 0.7666, 0, 0.5]]}}, "notes_on_the_results": {"notes": ["DFT reaches this structure both by itself and after a learned potential has taken the relaxation's first steps. No distortion of lower symmetry was looked for, except any that an order of spins or orbitals brings, so the crystal may be unstable against one.", "No lower state came from starting with parallel or opposed spins."]}, "run_times": {"relaxation_and_ground_state": ["The learned potential PET-MAD, first guess at the structure, which DFT may not use (8 atoms): 15 s on 4 vCPUs (Intel Xeon).", "Our DFT code, r²SCAN single point, 12 runs: from 5 s (8 atoms, 225 k-points, light settings) to 21 s (16 atoms, 5×5×5 k-mesh, spin-polarised, light settings) on 4 vCPUs (AMD EPYC), summing to 2.0 min.", "Our DFT code, r²SCAN single point, 3 runs (16 atoms, spin-polarised, light settings): from 9 s (162 k-points) to 22 s (180 k-points) on 16 vCPUs, summing to 49 s.", "Our DFT code, r²SCAN relaxation, 3 runs (8 atoms): from 7 s (112 k-points, 4 steps) to 16 s (243 k-points, 7 steps) on 4 vCPUs (AMD EPYC), summing to 37 s.", "Our DFT code, r²SCAN relaxation (8 atoms, 588 k-points, 8 steps): 16 s on 16 vCPUs (Intel Xeon).", "Our DFT code, r²SCAN single point with band energies (8 atoms, 360 k-points, bands at 128 k-points): 17 s on 4 vCPUs (AMD EPYC).", "Our DFT code, r²SCAN single point with density of states (8 atoms, 128 k-points, 1,024-point k-mesh for the density of states): 17 s on 4 vCPUs (AMD EPYC).", "Our DFT code, r²SCAN+SOC single point with density of states (8 atoms, 128 k-points, 1,024-point k-mesh for the density of states): 8 s on 16 vCPUs (AMD EPYC).", "Together these used 33 vCPU-minutes."]}}